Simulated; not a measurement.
{"film": "CoSi", "face": "CoSi(100)", "precursor": "CoCl2", "co_reactants": ["SiCl4", "H2"], "about": "A calculated cycle of thermal atomic layer deposition (ALD), in growth on one face of the film itself, so it says nothing of nucleation on another material. Its values are calculated, and use a measurement only where they say so. The precursor and the process may never have been tried, and volatility wasn't calculated. * marks an adsorbed species, (g) a gas and (s) a solid. Formulas show which atoms are joined, and no multiple bonds.", "caveat": "In rev-vdW-DF2's tests of this slab with Cl, CO and an adatom, a finer k-mesh than the energies' moved an energy of adsorption by up to 0.008 eV (0.5%), a wider cell (where the site was the same) by 0.005 eV (0.3%), and more held layers by 0.01 eV (0.7%), where the percentages are of those energies' mean size. The clean slab has no moment in rev-vdW-DF2, but r²SCAN+rVV10 has a magnetic state that is 20 meV an atom lower, which isn't used.", "series": ["Thermal ALD on CoSi(100) with SiCl4 and then H2, in which the metal's precursor changes", "Thermal ALD on CoSi(100) from CoCl2, in which the co-reactant changes", "Thermal ALD from CoCl2 and SiCl4 and then H2, in which the film or its face changes"], "conditions": "CoCl2 at 10 Pa for 2 s, then SiCl4 at 100 Pa for 10 s, then H2 at 100 Pa for 10 s, each followed by 5 s in vacuum. Single CoCl2 units are in equilibrium with larger molecules, which are taken to land as such units with no barrier.", "method": {"slab": "The slab was cut from the crystal at rev-vdW-DF2's lattice (a = 4.419 Å), and is 7.5 Å thick, with its lowest 50% of atoms held and Co and Si outermost. In rev-vdW-DF2 it had the lowest surface energy, by only 1 to 3%, of 29 endings of 6 low-index faces that aren't polar, each in its smallest cell, at chemical potentials midway between those of the film's equilibria with its two neighbouring solids.", "dft": "Plane-wave PAW DFT in our DFT code. Each adsorbed fragment and each step was calculated alone on a slab about 11 to 14 Å wide. Learned potentials proposed poses and paths, and rev-vdW-DF2 gave the structures and the adsorbates' harmonic vibrations. r²SCAN+rVV10, optB88-vdW and RPBE are single points on those. optB88-vdW is close kin to rev-vdW-DF2, so their agreement shows little. RPBE has no dispersion, and can leave a molecule unbound on those structures, which acts as a false barrier to its landing, so its kinetics means little for bulky precursors. r²SCAN+rVV10 would make this slab a magnet, so for states with a moment it ran without spin, and rev-vdW-DF2's change with spin was added. ", "network": "The steps were listed by rule: the loss of each ligand, the scissions of small fragments, chosen transfers of H and of ligands, and the ways to volatile products. A step outside that list may be faster. A metal complex or silane that any of our cycles doses is taken only in the pose in which it lands, even where a step makes it on the face. Some have a form that is lower by 0.2 to about 2 eV, so such a step can be far too slow.", "rates": "Harmonic transition-state theory, on the adsorbates' own modes less a saddle's lowest, with those under 50 cm⁻¹ raised to that, and ideal gases with their full entropy. There's no tunnelling, and equivalent paths count once. Diffusion and a molecule's landing in its adsorbed state are assumed to have no barrier. An atom joins or leaves a solid, with no barrier, as a bare adatom. On a flat face a lone one usually lies well above the solid, so the last ligand may leave more easily at a real step or island. A metal atom can also do so with one of the face's O, as at a kink, and in a further run with one halogen. Either can give etching, which may or may not be real. Where DFT's layers of a compound film's own elements, or of Al or Zn, gather into islands, atoms also pass straight between those and the solids, which can speed etching as well as growth, though a step's values are a lone adatom's. Other atoms first have to leave theirs.", "simulation": "Our own mean-field rate equations, with 15 sites a nm² and nothing fitted to measurements, ran from the clean face for up to 100 cycles. Residues can go on building up for thousands, so even a growth that isn't marked as still changing may later fall, or stop. By-products never return, one with a metal, Si or B but no C or H leaves no faster than its vapour pressure in that functional allows (where it isn't also a reactant, and the calculated solids and 100 Pa of O2 can make it up; RPBE's is often many powers of ten above the others', and can give false etching), and the face keeps its structure. In a cycle, residues stay on top and block the face, and a solid that their chemical potentials favour is only noted. The precursor was also run by itself, on the steps that all its cycles on this face share, and once more with its metal's carbides, nitrides, oxides and phosphides free to grow and one atomic layer of the film within reach. Any carbon of its own can also become graphite, with no barrier, in a third such run, and in no other. In those three its own O, and its N except on a nitride, are crowded as its other fragments are. No other solid has a surface of its own, so the model can miss the growth of an oxide that ends a real window. The cycles ended sooner only where they repeated exactly, or were very slow to integrate. Any others are marked as still changing if their deposit varied by over 5% plus 0.005 atoms a nm² in the last 30, unless they swing. A swing's mean can depend on the time steps. The metal and each calculated compound of the film's two elements can grow, with no barrier to nucleation or to mixing, though a bare metal atom reaches a compound only through its pure solid, and one atomic layer of the earlier film can react in each cycle, or in the whole of a reactant's run by itself. Many windows rest on that depth. Si or B that nothing takes up stays adsorbed, so its dose limits itself by assumption. Bare foreign adatoms that are under 1e-20 a site name no solid, unless the face also holds islands of them, or bare carbon chains.", "crowding": "A fragment's binding weakens as in DFT's layers of it, or of one with the same two or more atoms other than H, and steeply beyond the densest, which a small cell can make too sharp for a large ligand. Any other, and NH3, is raised by the layer's spreading pressure times its van der Waals footprint, and if it's volatile by at most its binding. Any attraction in DFT's layers is left out, unless single atoms gather into islands. A gas with a calculated vapour pressure counts as volatile above 1e-4 Pa, a sharp switch that can itself start or stop the growth. Only this cycle's own layers lend their curves, so another cycle on this face may crowd the same fragment differently. A molecule that may lie on top of the layer takes almost no room, so one that evaporates slowly can pile up past a layer. A metal complex's saddle is raised as its reactants are, and any other by the mean of its two sides. There are no hydrogen bonds between unlike species, so NH3 and H2O are hindered too much. In 5678 of our rev-vdW-DF2 calculations of a fragment or a saddle in a layer of another, made after this rule was chosen, the mean rise was 0.52 eV, and 0.80 eV by this rule, whose mean error was 0.50 eV (77% of the rises' mean size). 40% of those layers were of O, CO, Cl or F, and 75% on pure metals. A full layer can jam, since a step's products need their whole size in it, which can give a false lack of growth. Growth can be very sensitive to those sizes: making one residue 7% smaller cut one cycle's a hundredfold, and giving fragments that differ only in H their own sizes, in place of one, moved some onsets by over 200 K, in several functionals alike. The model also assumes that H crowds only H, that bare metal atoms crowd only each other, that a co-reactant's own O, N, halogen, Si, B, Al or Zn species crowd only each other (but for O beside a halide or oxide precursor), and that all the rest crowd each other. In DFT's layers those groups do crowd each other. The assumption stands in for a real layer's defects and for reactions on top of it, so the groups' amounts can add up to more than a real face holds. One further run has a single group."}, "checks_against_measurements": ["This model missed our pass mark against published processes (70% of each outcome right, and temperatures within 50 K, better than guessing their median and 75% in order). So did an earlier version, whose cases guided its changes. It ran at its own doses, on flat faces, and is fitted to no case, but wasn't built blind to any. Growth counted, self-limited or not, at any temperature that the paper tried, unless one foreign solid stayed favoured. The figures are rev-vdW-DF2's. Its new cases are too few for a pass. Of 6 processes that grew the metal, it grew it in 3, but all of those are just old cases with one more dose. In 6 that grew an oxide or a nitride, it grew no metal, but nothing else either. For 7 precursors, its temperatures of decomposition were a mean 219 K from the published ones (42% of the absolute temperature; +162 K with its sign), or 120 K (23%; +40 K) if their carbon can become graphite, against 85 K for guessing their median. Many of the published ones are only upper bounds, and one is disputed. On the old cases, which are no test of the changes, it grew the metal in 19 of the 24 that did (RPBE in 4, and rev-vdW-DF2 in 2 if every adsorbate crowds every other), and wrongly in 3 of the 11 that didn't. It was off by 78 K (16%; +58 K) in 18 lowest reported temperatures of growth, against 47 K for guessing, and by 267 K (50%; +255 K) in 8 of decomposition, or 126 K (24%; +37 K) with graphite, against 86 K. Temperatures outside 50 to 650 °C count as those ends, and without graphite 9 of the 15 precursors didn't decompose below 650 °C. Most of the processes that grew the metal burn the ligands of Ru, Rh or Ir, and none confirms the model's growth from a chloride, or of a silicide or an aluminide.", "Against the tabulated enthalpies of 26 whole reactions of 12 precursors (halides, carbonyls and RuO₄), for each molecule of precursor, the mean absolute error was 1.57 eV (47% of the mean size) in rev-vdW-DF2, 1.59 (47%) in r²SCAN+rVV10, 1.94 (57%) in optB88-vdW and 1.76 (52%) in RPBE. Every one was too far uphill in every method, so the methods' spread doesn't show this error. VASP repeated three of them in all but RPBE, and was a further 0.05 to 0.36 eV uphill (2% to 13% of the error). In rev-vdW-DF2, 93 differences between them of over 0.3 eV (5.1 on average) were 15% off, and 95% had the right sign. So rev-vdW-DF2 missed our pass mark (0.5 eV and 15%). For 3 that burn two precursors' ligands, the mean absolute error was 5.53 eV (8.9% of the mean size) in rev-vdW-DF2, 4.46 (7.1%) in r²SCAN+rVV10, 5.67 (9.1%) in optB88-vdW and 4.88 (7.8%) in RPBE. So rev-vdW-DF2 missed our pass mark (the same).", "Against 15 barriers of small molecules on Ru, Rh, Ir and NiAl, derived from measurements (three are those of functionals that match molecular beams, one of them RPBE), the mean absolute error was 0.41 eV (46% of the mean size) in rev-vdW-DF2, 0.50 (55%) in r²SCAN+rVV10, 0.35 (39%) in optB88-vdW and 0.16 (18%) in RPBE. On average rev-vdW-DF2 put the 7 from the gas 0.56 eV (77%) too low, the 5 splittings on the surface 0.29 eV (31%) too low and the 3 recombinations 0.28 eV (22%) too high. In rev-vdW-DF2, 29 differences between them of over 0.2 eV (0.87 on average) were 58% off, and 86% had the right sign. So rev-vdW-DF2 missed our pass mark (0.2 eV and 25%, with differences under 50% off and 85% right in sign). RPBE met it. Trends between faces are barely tested. No measured case had a halogen, a precursor or a large ligand, or was on Mo or a silicide.", "Against 9 binding energies of H, O and small molecules on Ru, Rh and Ir, derived from measurements, the mean absolute error was 0.33 eV (29% of the mean size) in rev-vdW-DF2, 0.49 (43%) in r²SCAN+rVV10, 0.33 (29%) in optB88-vdW and 0.29 (25%) in RPBE. In rev-vdW-DF2, all of them were too strong. RPBE's error is mostly that of NH₃ and two alkanes, which it binds too weakly or not at all. In rev-vdW-DF2, 7 differences between them of over 0.2 eV (0.61 on average) were 25% off, and 100% had the right sign. So rev-vdW-DF2 missed our pass mark (0.2 eV and 25%, with differences under 50% off and 85% right in sign). Trends between faces are barely tested. No measured case had a halogen, a precursor or a large ligand, or was on Mo or a compound."], "this_network": {"fragments": 23, "steps": {"with a saddle": 29, "with no saddle on their lowest proposed path": 1, "dropped, since a fragment of theirs falls apart by itself": 1}, "layers": 7}, "how_steps_are_given": "Each functional's list is the reaction energy and the barrier (electronic, in eV), and log10 of the rate constant per second at 200, 300 and 400 °C. All are for the bare face, and count from reactants that lie apart, so crowding changes them. A rate is the constant times each reactant's coverage, and a landing's is for one site at its dose's pressure. The bonds and the prefactor are rev-vdW-DF2's, and the prefactor goes with the electronic barrier at 300 °C. The lists of fastest steps rank only scissions, chosen transfers and desorption, and not additions or most other reverse steps, which may be faster.", "cycle": {"simulation": "rev-vdW-DF2's at 175 °C", "outcome": "self-limited growth", "its last cycle's balance for each Co atom, to two figures, without traces but with side reactions, which an endless supply of gas can make huge": "0.52 [CoCl2]2(g) + SiCl4(g) + 3 H2(g) → 0.99 CoSi(s) + 6 HCl(g)", "route": "One closed route along that cycle's net flows, for one unit of CoSi. Others run beside it, so its net reaction needn't be the balance.", "net": {"reaction": "1/2 [CoCl2]2(g) + SiCl4(g) + 3 H2(g) → CoSi(s) + 6 HCl(g)", "electronic energy, and free energy at 200, 300 and 400 °C with each gas at 1 bar, in eV": {"rev-vdW-DF2": [1.04, 0.09, -0.11, -0.31], "r²SCAN+rVV10": [1.93, 0.98, 0.77, 0.58], "optB88-vdW": [1.57, 0.62, 0.42, 0.22], "RPBE": [1.24, 0.29, 0.09, -0.11]}, "agreement": "The functionals disagree on the sign at 300 °C, where they differ by up to 0.88 eV, or 253% of its mean size.", "by_other_methods": {"about": "Enthalpy at 298 K, partly from measurement. The gases and the solid's free atoms are in each method, in Gaussians, with rev-vdW-DF2's vibrations. The atoms condense by their elements' measured enthalpies of sublimation (CRC Handbook, 2000), and a compound forms from its elements in rev-vdW-DF2. It has no spin–orbit coupling, whose lowering of a heavy atom would put deposition further downhill. No rate or simulation uses it. Against the tabulated enthalpies of 12 reductions of gaseous halides and oxides by H₂, the mean absolute error was 0.46 eV (20% of the mean size) in ωB97M-V, 0.55 (23%) in ωB97M(2) and 0.35 (15%) in CCSD(T). So ωB97M-V missed our pass mark (0.5 eV and 15%). On the 26 reactions by which the slabs' methods were checked, the mean absolute error was 0.72 eV (21% of the mean size) in ωB97M-V, 0.85 (25%) in ωB97M(2) and 0.32 (9.4%) in CCSD(T). On the 3 that burn ligands, the mean absolute error was 1.68 eV (2.7% of the mean size) in ωB97M-V, 1.68 (2.7%) in ωB97M(2) and 0.32 (2.1%) in CCSD(T) (on the 1 that gave a value). No scored case had Rh or Ir. The double hybrid ωB97M(2) can break down on Ni and Co complexes: it gives 4.0 eV for Ni(CO)4 → Ni + 4 CO, over twice CCSD(T)'s 1.9. No scored case had Co.", "enthalpy_at_25_°C_eV": {"ωB97M-V": 1.59, "ωB97M(2)": 1.59}}}, "doses": [{"dose": "CoCl2", "sum": "1/2 [CoCl2]2(g) → CoCl2*", "steps": [{"step": "[CoCl2]2(g) → 2 CoCl2*", "times": "1/2", "rev-vdW-DF2": [-6.4, 0.0, 3.7, 3.6, 3.3], "r²SCAN+rVV10": [-5.46, 0.0, 3.7, 3.5, 2.7], "optB88-vdW": [-6.22, 0.0, 3.7, 3.6, 3.1], "RPBE": [-4.17, 0.0, 3.1, 1.4, 0.1]}]}, {"dose": "SiCl4", "sum": "2/3 CoSi(s) + SiCl4(g) → 1/3 Co2Si(s) + 4/3 SiCl3*", "steps": [{"step": "SiCl4(g) → SiCl4*", "rev-vdW-DF2": [-0.63, 0.0, 4.8, 4.8, 4.7], "r²SCAN+rVV10": [-0.74, 0.0, 4.8, 4.8, 4.7], "optB88-vdW": [-0.71, 0.0, 4.8, 4.8, 4.7], "RPBE": [0.26, 0.26, -1.6, -0.9, -0.3]}, {"step": "CoCl2* → CoCl* + Cl*", "times": "2/3", "rev-vdW-DF2": [0.47, 0.65, 6.1, 7.3, 8.1], "r²SCAN+rVV10": [0.59, 0.76, 4.9, 6.3, 7.3], "optB88-vdW": [0.45, 0.64, 6.2, 7.4, 8.2], "RPBE": [0.29, 0.5, 7.6, 8.5, 9.2], "bonds_at_the_saddle": "Co–Cl 3.15 Å", "log10_prefactor": 13.0}, {"step": "CoCl* + SiCl4* → CoCl2* + SiCl3*", "rev-vdW-DF2": [-1.71, 0.0, 13.0, 13.1, 13.1], "r²SCAN+rVV10": [-1.81, 0.0, 13.0, 13.1, 13.1], "optB88-vdW": [-1.63, 0.0, 13.0, 13.1, 13.1], "RPBE": [-1.27, 0.03, 12.1, 12.1, 12.1], "bonds_at_the_saddle": "Co–Cl 3.12 Å, Cl–Si 2.57 Å", "log10_prefactor": 13.1}, {"step": "2 CoSi(s) → Co2Si(s) + Si*", "times": "1/3", "reaction_energy_eV": {"rev-vdW-DF2": 0.94, "r²SCAN+rVV10": 0.9, "optB88-vdW": 0.84, "RPBE": 0.96}}, {"step": "CoCl2* + Si* → CoCl* + SiCl*", "times": "1/3", "note": "Its top is the highest of several saddles.", "rev-vdW-DF2": [0.44, 0.44, 8.8, 9.7, 10.3], "r²SCAN+rVV10": [0.62, 0.62, 6.9, 8.1, 9.0], "optB88-vdW": [0.41, 0.41, 9.0, 9.9, 10.5], "RPBE": [0.32, 0.32, 10.1, 10.8, 11.3], "bonds_at_the_saddle": "Co–Cl 3.08 Å, Cl–Si 2.11 Å", "log10_prefactor": 13.5}, {"step": "SiCl* + Cl* → SiCl2*", "times": "1/3", "rev-vdW-DF2": [0.06, 0.29, 9.2, 9.8, 10.2], "r²SCAN+rVV10": [-0.01, 0.22, 10.1, 10.5, 10.8], "optB88-vdW": [0.06, 0.28, 9.3, 9.9, 10.2], "RPBE": [0.01, 0.2, 10.2, 10.6, 10.9], "bonds_at_the_saddle": "Cl–Si 3.58 Å", "log10_prefactor": 12.4}, {"step": "SiCl2* + Cl* → SiCl3*", "times": "1/3", "rev-vdW-DF2": [-0.05, 0.07, 12.1, 12.2, 12.3], "r²SCAN+rVV10": [0.08, 0.17, 11.0, 11.3, 11.5], "optB88-vdW": [-0.19, 0.0, 13.0, 13.1, 13.1], "RPBE": [-0.22, 0.0, 13.0, 13.1, 13.1], "bonds_at_the_saddle": "Cl–Si 2.69 Å", "log10_prefactor": 12.8}]}, {"dose": "H2", "sum": "1/3 Co2Si(s) + CoCl2* + 4/3 SiCl3* + 3 H2(g) → 5/3 CoSi(s) + 6 HCl(g)", "steps": [{"step": "SiCl3* → SiCl2* + Cl*", "times": "4/3", "rev-vdW-DF2": [0.05, 0.12, 11.6, 11.9, 12.0], "r²SCAN+rVV10": [-0.08, 0.09, 11.9, 12.1, 12.2], "optB88-vdW": [0.19, 0.19, 11.1, 11.5, 11.9], "RPBE": [0.22, 0.22, 10.8, 11.3, 11.6], "bonds_at_the_saddle": "Cl–Si 2.69 Å", "log10_prefactor": 12.9}, {"step": "CoCl2* → CoCl* + Cl*", "values": "as above"}, {"step": "SiCl2* → SiCl* + Cl*", "times": "4/3", "rev-vdW-DF2": [-0.06, 0.23, 10.1, 10.5, 10.8], "r²SCAN+rVV10": [0.01, 0.23, 10.1, 10.5, 10.8], "optB88-vdW": [-0.06, 0.22, 10.2, 10.6, 10.9], "RPBE": [-0.01, 0.19, 10.5, 10.8, 11.1], "bonds_at_the_saddle": "Cl–Si 3.58 Å", "log10_prefactor": 12.5}, {"step": "H2(g) → H2*", "times": "3", "rev-vdW-DF2": [-0.66, 0.0, 5.8, 5.7, 5.7], "r²SCAN+rVV10": [-0.83, 0.0, 5.8, 5.7, 5.7], "optB88-vdW": [-0.59, 0.0, 5.8, 5.7, 5.7], "RPBE": [-0.44, 0.0, 5.8, 5.7, 5.7]}, {"step": "SiCl* → Cl* + Si*", "times": "4/3", "rev-vdW-DF2": [0.03, 0.09, 11.6, 11.8, 11.9], "r²SCAN+rVV10": [-0.03, 0.1, 11.5, 11.7, 11.8], "optB88-vdW": [0.04, 0.09, 11.7, 11.8, 11.9], "RPBE": [-0.03, 0.09, 11.7, 11.8, 11.9], "bonds_at_the_saddle": "Si–Cl 3.07 Å", "log10_prefactor": 12.6}, {"step": "CoCl* → Co* + Cl*", "rev-vdW-DF2": [0.78, 0.8, 4.3, 5.8, 6.8], "r²SCAN+rVV10": [0.9, 0.92, 3.1, 4.7, 5.9], "optB88-vdW": [0.78, 0.79, 4.4, 5.8, 6.9], "RPBE": [0.73, 0.74, 4.9, 6.3, 7.2], "bonds_at_the_saddle": "Co–Cl 3.19 Å", "log10_prefactor": 12.8}, {"step": "H2* → 2 H*", "times": "3", "rev-vdW-DF2": [0.21, 0.43, 9.6, 10.2, 10.7], "r²SCAN+rVV10": [0.26, 0.42, 9.6, 10.3, 10.7], "optB88-vdW": [0.2, 0.46, 9.2, 9.9, 10.4], "RPBE": [0.21, 0.47, 9.1, 9.8, 10.4], "bonds_at_the_saddle": "H–H 1.97 Å", "log10_prefactor": 14.0}, {"step": "Cl* + H* → HCl*", "times": "6", "rev-vdW-DF2": [0.93, 1.02, 3.5, 5.3, 6.6], "r²SCAN+rVV10": [0.99, 1.09, 2.8, 4.8, 6.1], "optB88-vdW": [0.93, 1.06, 3.1, 5.0, 6.3], "RPBE": [0.89, 1.0, 3.7, 5.5, 6.8], "bonds_at_the_saddle": "Cl–H 1.53 Å", "log10_prefactor": 14.3}, {"step": "HCl* → HCl(g)", "times": "6", "rev-vdW-DF2": [0.47, 0.47, 10.0, 10.7, 11.2], "r²SCAN+rVV10": [0.57, 0.57, 8.9, 9.8, 10.4], "optB88-vdW": [0.47, 0.47, 10.0, 10.7, 11.2], "RPBE": [0.04, 0.04, 13.0, 13.1, 13.1], "log10_prefactor": 14.8}, {"step": "Co* → Co(s)", "note": "r²SCAN+rVV10's energy is left out, since the adatom's borrowed change with spin wouldn't cancel against the solid's own. That functional's simulation still uses it.", "reaction_energy_eV": {"rev-vdW-DF2": -1.12, "optB88-vdW": -1.08, "RPBE": -0.96}}, {"step": "1/3 Co2Si(s) + Si* → 2/3 CoSi2(s)", "reaction_energy_eV": {"rev-vdW-DF2": -0.38, "r²SCAN+rVV10": -0.41, "optB88-vdW": -0.39, "RPBE": -0.38}}, {"step": "CoSi2(s) → CoSi(s) + Si*", "times": "5/3", "reaction_energy_eV": {"rev-vdW-DF2": 0.09, "r²SCAN+rVV10": 0.16, "optB88-vdW": 0.17, "RPBE": 0.09}}, {"step": "1/2 Co(s) + Si* → 1/2 CoSi2(s)", "times": "2", "reaction_energy_eV": {"rev-vdW-DF2": -0.59, "r²SCAN+rVV10": -0.55, "optB88-vdW": -0.58, "RPBE": -0.57}}]}]}, "competing_reactions": {"fastest_steps_of_each_reactant_and_ligand": {"CoCl2*": [{"step": "CoCl2* + Si* → CoCl* + SiCl*", "values": "as above"}, {"step": "CoCl2* → CoCl* + Cl*", "values": "as above"}, {"step": "CoCl2* + H* → CoCl* + HCl*", "rev-vdW-DF2": [1.4, 1.62, -3.6, -0.5, 1.7], "r²SCAN+rVV10": [1.58, 1.75, -5.0, -1.6, 0.7], "optB88-vdW": [1.39, 1.62, -3.6, -0.5, 1.7], "RPBE": [1.17, 1.41, -1.4, 1.3, 3.2], "bonds_at_the_saddle": "Co–Cl 2.88 Å, Cl–H 1.30 Å", "log10_prefactor": 13.7}, {"step": "CoCl2* → CoCl2(g)", "rev-vdW-DF2": [3.98, 3.98, -23.7, -16.4, -11.4], "r²SCAN+rVV10": [3.44, 3.44, -17.9, -11.7, -7.4], "optB88-vdW": [3.85, 3.85, -22.3, -15.3, -10.5], "RPBE": [2.61, 2.61, -9.1, -4.4, -1.1], "log10_prefactor": 18.5}], "SiCl4*": [{"step": "SiCl4* → SiCl4(g)", "rev-vdW-DF2": [0.63, 0.63, 9.9, 10.9, 11.5], "r²SCAN+rVV10": [0.74, 0.74, 8.7, 9.9, 10.7], "optB88-vdW": [0.71, 0.71, 9.0, 10.2, 10.9], "RPBE": [-0.26, 0.0, 13.0, 13.1, 13.1], "log10_prefactor": 16.4}, {"step": "SiCl4* → SiCl3* + Cl*", "rev-vdW-DF2": [-1.24, 0.52, 7.2, 8.1, 8.8], "r²SCAN+rVV10": [-1.22, 0.64, 5.9, 7.1, 7.9], "optB88-vdW": [-1.18, 0.57, 6.7, 7.7, 8.5], "RPBE": [-0.98, 0.82, 4.1, 5.6, 6.6], "bonds_at_the_saddle": "Si–Cl 2.10 Å", "log10_prefactor": 12.7}], "H2*": [{"step": "H2* → 2 H*", "values": "as above"}, {"step": "H2* → H2(g)", "rev-vdW-DF2": [0.66, 0.66, 8.5, 9.6, 10.3], "r²SCAN+rVV10": [0.83, 0.83, 6.6, 8.0, 9.0], "optB88-vdW": [0.59, 0.59, 9.2, 10.2, 10.8], "RPBE": [0.44, 0.44, 10.8, 11.5, 11.9], "log10_prefactor": 15.3}, {"step": "H2* + Cl* → HCl* + H*", "note": "Its lowest proposed path had no saddle. Any further barrier is the height of a pose on that path over the lowest one.", "rev-vdW-DF2": [1.14, 1.14, 1.8, 3.9, 5.5], "r²SCAN+rVV10": [1.26, 1.26, 0.6, 2.9, 4.6], "optB88-vdW": [1.14, 1.14, 1.8, 4.0, 5.5], "RPBE": [1.1, 1.13, 2.2, 4.3, 5.8], "log10_prefactor": 14.0}]}, "the_precursor_alone": {"about": "One dose and purge of the precursor on the clean face at 400 °C, in rev-vdW-DF2's simulation.", "gases_given_off_less_taken_up_per_nm2": {"[CoCl2]2(g)": -6.5, "SiCl4(g)": 6.0, "CoCl2(g)": -5.8, "Cl2(g)": 1.6, "SiCl2(g)": 1.5}, "left_on_each_nm2": {"CoCl2*": 3.7, "Co*": 0.12, "Cl*": 0.12}, "doubt": "For its gases to leave at 400 °C, the model's crowding has to weaken their binding: Cl2's by at least 1.8 eV. On a real face they may stay, or react in another way.", "one_of_its_routes": "[CoCl2]2(g) → 2 CoCl2*", "steps": [{"step": "[CoCl2]2(g) → 2 CoCl2*", "values": "as above"}]}, "by_thermodynamics": {"about": "Each reactant's most favourable overall reaction by itself or with the film, whatever its rate, among the calculated solids and this network's gases, by rev-vdW-DF2's free energy at 300 °C.", "CoCl2": {"reaction": "4 CoSi(s) + [CoCl2]2(g) → 3 Co2Si(s) + SiCl4(g)", "electronic energy, and free energy at 200, 300 and 400 °C with each gas at 1 bar, in eV": {"rev-vdW-DF2": [-3.64, -3.27, -3.19, -3.11], "r²SCAN+rVV10": [-2.62, -2.24, -2.16, -2.09], "optB88-vdW": [-3.65, -3.27, -3.19, -3.12], "RPBE": [-2.72, -2.35, -2.27, -2.19]}, "agreement": "The functionals agree on the sign at 300 °C, where they differ by up to 1.03 eV, or 38% of its mean size."}, "SiCl4": "none", "H2": "none"}, "decomposition_in_the_gas": {"method": "Single points in Gaussian bases in our DFT code, on PBE0-D3(BJ) structures, for the single steps that a search with the learned potential OrbMol-v2 found likeliest. Saddles have transition-state theory's rates, and bonds that break without one a ceiling, from rejoining at every collision. The rates are for 10 Pa of the vapour in 100 Pa of N2, and are forward ones alone, so less is lost where the products rejoin. Surfaces, chains and routes of several steps aren't counted, and can be far faster. Against 5 measured rates of silanes' and aluminium alkyls' eliminations at high pressure, the rates were off by a mean factor of 18.1 in ωB97M-V, 19.8 in PBE0-D3(BJ) and 86.0 in r²SCAN-D4. As free-energy barriers, in ωB97M-V, 8 differences between them of over 0.2 eV (0.68 on average) were 29% off, and 100% had the right sign. So ωB97M-V missed our pass mark (tenfold, with differences under 50% off and 85% right in sign). No transition metal's rate was checked, nor the slowing at low pressure. These rates aren't in the simulation.", "CoCl2": {"fastest_at_400_°C": "CoCl2 → CoCl + Cl", "doubts": ["The splitting of Co2Cl4 isn't counted as decomposition. In ωB97M-V, under 0.1% of the formula units in 10 Pa are single CoCl2 at 100 °C, and 99.2% at 400 °C. The total lacks their reactions with each other, and the oligomers' own channels."], "log10 of a ceiling on the calculated channels' forward rate per second at 200, 300 and 400 °C": {"ωB97M-V": [-34.8, -26.1, -20.5], "PBE0-D3(BJ)": [-35.9, -26.8, -21.1], "r²SCAN-D4": [-36.8, -27.6, -21.7], "ωB97M(2)": [-34.3, -25.6, -20.1], "CCSD(T)": [-36.7, -27.6, -21.9]}}, "SiCl4": {"fastest_at_400_°C": "SiCl4 → SiCl3 + Cl", "log10 of a ceiling on the calculated channels' forward rate per second at 200, 300 and 400 °C": {"ωB97M-V": [-33.7, -25.2, -19.3], "PBE0-D3(BJ)": [-31.8, -23.6, -18.0], "r²SCAN-D4": [-31.6, -23.5, -17.9], "ωB97M(2)": [-33.3, -24.9, -19.1], "CCSD(T)": [-32.7, -24.4, -18.6]}}, "H2": {"fastest_at_400_°C": "H2 → 2 H", "log10 of a ceiling on the calculated channels' forward rate per second at 200, 300 and 400 °C": {"ωB97M-V": [-39.8, -31.6, -25.8], "PBE0-D3(BJ)": [-38.0, -30.1, -24.5], "r²SCAN-D4": [-39.4, -31.3, -25.6], "ωB97M(2)": [-39.8, -31.6, -25.8], "CCSD(T)": [-40.2, -31.9, -26.1]}}}}, "simulated_growth": {"about": "Simulated every 25 °C. Growth is the metal's atoms a nm² in the last cycle, and counts from 0.15. It's unlimited, as in chemical vapour deposition, if it's over 30 or if a dose of the precursor by itself still deposits over a quarter as much after 200 to 1,900 s of it, on the shared steps, which lack any traps or routes that this cycle's add. That deposit may then still be changing, by tenfold or more. What one reactant deposits otherwise is named at about that share, and etching is a net loss of the metal. Such rates assume an endless supply of gas. Self-limited growth needn't be saturated, since the cycle may clear the residues that stop a reactant by itself. A window is where growth is self-limited, the metal's share of the deposit is within 9 at.% of the film's, the precursor doesn't go on depositing with its residues, and no foreign solid is named. One is named only if it's favoured at the end of every dose (in unlimited growth, of the precursor's), among the elements and the incomplete set of compounds, nearly all binary, that were calculated. The face also has to hold over one atom a nm² of each of its foreign elements, even if only in whole ligands, so a solid may be favoured within a window too. Of several, the one that gains most for each of its atoms is named, though another may be more stable. All four functionals put every checked deposition from a halide, a carbonyl or RuO4 too far uphill, by about half of its enthalpy's mean size, so a lack of growth, or etching, may be false even where they agree.", "doubt": "At 500 °C in r²SCAN+rVV10 the deposit's ratio of Si to Co is over an eighth off 1, so some or all of it is another silicide or the metal, though it counts as CoSi. For this halide the functionals may err downhill. rev-vdW-DF2's enthalpy of 1/2 [CoCl2]2(g) → Co(s) + Cl2(g) at 25 °C is 0.99 eV, 40% under ωB97M-V's 1.66 (which uses the metal's measured sublimation), and optB88-vdW's is near it. So their growth, above all by the precursor alone, may be false or begin too cold. Any metal from the precursor by itself grows at this compound face's rates, though it would soon cover the face, so such growth may be false. The model doesn't let it, so any growth there may be false. Whether the film grows up to 400 °C in rev-vdW-DF2 is reversed if a metal atom can join or leave the film with one halogen, as at a kink. Whether rev-vdW-DF2 has a window rests on which adsorbates are assumed to crowd each other.", "rev-vdW-DF2": {"outcomes": {"50 to 150 °C": "no growth of CoSi", "175 °C": "self-limited growth", "200 to 375 °C": "self-limited growth, off the film's composition", "400 to 625 °C": "unlimited growth, off the film's composition", "650 °C": "etching; a dose converts or removes nearly all of the main solid within reach, so the amounts may depend on that assumed depth"}, "°C": [100, 150, 200, 250, 300, 350, 400], "Co in a cycle": [0, 3.7, 3.9, 3.9, 4.3, 6.5], "Si in a cycle": [0, -0.016, 1.9, 0.013, 0.012, 0, 0], "Co from the precursor alone": [0, 0.017, 0, 0.021, 0.18, 2.0], "earlier_cycles_that_did_grow_where_the_last_doesn't,_if_ten_or_more": {"150 °C": 11}, "at_150_°C_where_the_cycles_give_no_growth": {"left_on_each_nm2": {"SiCl3*": 3.0}, "most_limiting_step": "None was confirmed. Making CoCl* + SiCl4* → CoCl2* + SiCl3* ten times faster both ways raises the growth a few cycles later from 0.022 to 0.065, the most of 8 tried that pile up no residue, but that gain fades. Over the last 20 of 200 more cycles the mean growth is 0.013 with that haste, and 0.021 without. No other step was followed so long."}}, "r²SCAN+rVV10": {"outcomes": {"50 to 200 °C": "no growth of CoSi", "250 to 450 °C": "self-limited growth, off the film's composition", "475 °C": "self-limited growth, off the film's composition; a dose converts or removes nearly all of the main solid within reach, so the amounts may depend on that assumed depth", "500 to 525 °C": "self-limited growth; a dose converts or removes nearly all of the main solid within reach, so the amounts may depend on that assumed depth", "550 to 650 °C": "etching; a dose converts or removes nearly all of the main solid within reach, so the amounts may depend on that assumed depth"}, "°C": [100, 150, 200, 250, 300, 350, 400], "Co in a cycle": [0, 0, 4.9, 2.9], "Si in a cycle": [0, -0.012, 0.36, 0.1], "Co from the precursor alone": [0, 0, 0.018, 0, 0.0068, 0], "where_the_film_loses_almost_only_Si,_which_can't_last": "150 to 175 °C", "at_200_°C_where_the_cycles_give_no_growth": {"left_on_each_nm2": {"CoCl2*": 3.8, "SiCl3*": 2.6}, "most_limiting_step": "CoCl* → Co* + Cl*, in the dose and purge of CoCl2. Its barrier on the bare face is 0.92 eV. Made ten times faster both ways, it raises the growth a few cycles later from 0.0064 to 0.055, the most of 8 tried that pile up no residue. Over the last 20 of 200 more cycles the mean growth is 0.051 with that haste, and 0.0062 without. It makes a bare adatom, which real growth may not need."}}, "optB88-vdW": {"outcomes": {"50 to 150 °C": "no growth of CoSi", "200 to 400 °C": "self-limited growth, off the film's composition", "425 to 525 °C": "unlimited growth, off the film's composition", "550 °C": "etching", "575 to 650 °C": "etching; a dose converts or removes nearly all of the main solid within reach, so the amounts may depend on that assumed depth"}, "°C": [100, 150, 200, 250, 300, 350, 400], "Co in a cycle": [0, 2.9, 3.3, 3.7, 4.0, 4.7], "Si in a cycle": [0, 0, 1.4, 0.021, 0.037, 0.026, 0.021], "Co from the precursor alone": [0, 0.021, 0.009, 0.03, 0.013, 0.12, 0.81], "still_changing_in_the_last_cycle": "125 to 150 °C", "at_150_°C_where_the_cycles_give_no_growth": {"left_on_each_nm2": {"SiCl3*": 1.7}, "most_limiting_step": "CoCl2* + SiCl3* → CoCl* + SiCl4*, in the dose and purge of H2. Its barrier on the bare face is 1.63 eV. Made ten times faster both ways, it raises the growth a few cycles later from 0.018 to 0.043, the most of 8 tried that pile up no residue. Over the last 20 of 200 more cycles the mean growth is 0.027 with that haste, and 0.011 without."}}, "RPBE": {"outcomes": {"50 to 75 °C": "no growth of CoSi", "100 to 425 °C": "self-limited growth, off the film's composition", "450 to 650 °C": "no growth of CoSi"}, "°C": [100, 150, 200, 250, 300, 350, 400], "Co in a cycle": [0.17, 2.0, 3.7, 3.5, 3.1, 1.8, 0.67], "Si in a cycle": [-0.0066, 0, 0, 0, 0, 0, 0], "Co from the precursor alone": [0.011, 0, 0.0069, 0.024, 0, 0, 0], "still_changing_in_the_last_cycle": "100 °C", "at_75_°C_where_the_cycles_give_no_growth": {"left_on_each_nm2": {"CoCl2*": 3.8}, "most_limiting_step": "CoCl* → Co* + Cl*, in the dose and purge of H2. Its barrier on the bare face is 0.74 eV. Made ten times faster both ways, it raises the growth a few cycles later from 0.01 to 0.023, the most of 9 tried that pile up no residue. Over the last 20 of 200 more cycles the mean growth is 0.022 with that haste, and 0.0098 without. It makes a bare adatom, which real growth may not need."}}, "rev-vdW-DF2, if every adsorbate crowds every other": {"50 to 200 °C": "no growth of CoSi", "225 to 375 °C": "self-limited growth, off the film's composition", "400 to 650 °C": "unlimited growth, off the film's composition"}, "rev-vdW-DF2, if a metal atom can join or leave the film with one halogen, as at a kink": {"50 to 125 °C": "no growth of CoSi", "150 to 300 °C": "self-limited growth, off the film's composition", "325 to 625 °C": "unlimited growth, off the film's composition", "650 °C": "etching; a dose converts or removes nearly all of the main solid within reach, so the amounts may depend on that assumed depth"}}, "one_simulated_cycle": {"about": "Cycle 19 of rev-vdW-DF2's simulation at 175 °C, on each nm². Only the largest amounts are given.", "doses": [{"dose": "CoCl2", "gases_given_off_less_taken_up": {"[CoCl2]2(g)": -0.91, "CoCl2(g)": 0.053, "SiCl4(g)": 0.006}, "left_after_its_purge": {"CoCl2*": 3.7, "SiCl3*": 0.94}, "change_in_solids": {"CoSi(s)": -2.2, "Co2Si(s)": 1.4}}, {"dose": "SiCl4", "gases_given_off_less_taken_up": {"SiCl4(g)": -1.8}, "left_after_its_purge": {"CoCl2*": 3.7, "SiCl3*": 3.3}, "change_in_solids": {"CoSi(s)": -1.2, "Co2Si(s)": 0.6}}, {"dose": "H2", "gases_given_off_less_taken_up": {"HCl(g)": 10, "H2(g)": -5.3, "SiHCl3(g)": 0.03}, "left_after_its_purge": {"CoCl2*": 2.4, "Cl*": 1.8}, "change_in_solids": {"CoSi(s)": 5.2, "Co2Si(s)": -1.9}}]}, "simulated_window_up_to_400_°C": {"rev-vdW-DF2": "175 °C", "optB88-vdW": "175 °C", "RPBE": "none", "rev-vdW-DF2, if every adsorbate crowds every other": "none", "rev-vdW-DF2, if a metal atom can join or leave the film with one halogen, as at a kink": "none", "self-limited growth, without the window's other conditions": {"rev-vdW-DF2": "175 to 375 °C", "optB88-vdW": "175 to 400 °C", "RPBE": "100 to 400 °C"}}}